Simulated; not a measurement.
{"formula": "CaNiSi3", "space_group": "I4mm", "property": "orbital make-up of the electronic states", "method": {"name": "r²SCAN, with Löwdin's projections of the states", "program": "our DFT code", "known_error": "In our tests on 61 crystals, our DFT code and VASP agreed within 0.05 eV on a centre and 1 point on a share nine times in ten, but another choice of orbitals often changes a share by 10 to 60% of itself, and typically moves a centre by 0.1 eV, or by 0.3 for an early metal's d and 0.7 for a metal's p."}, "notes": ["Our DFT code projects the states on free atoms' orbitals, made orthogonal by Löwdin's method, and our own script averages over energy, so counts and shares are approximate.", "A shell's centre is the mean energy of the middle 80% of its filled states, over all its element's atoms, and its marks are the means around their 10% and 90% points. Its count includes its share of the bonds, so a formally empty shell has one too.", "Energies are from the Fermi level, and states are counted down to −12 eV, or −17 for Si 3p. A shell may have gaps between its marks, so its centre is a mean and needn't be a level. Weight in a distant band can pull a mark far out, and the centre too.", "Densities of states are of both spins, and are converged to about 5%, except beside narrow peaks and in dips. Those at the Fermi level are averaged over about 0.1 eV, so beside a steep edge they take in its tail.", "The rest of the states lies in shells that aren't named, such as most elements' outer s, or in no orbital, as between the atoms. Most metals' empty p shells aren't projected on, so their neighbours' counts and shares take in part of that weight.", "The empty d shell of Ca is projected on for the shares, and not for the counts.", "The d shell of Ca is wide enough to take in part of the neighbours' states, so its weight at the Fermi level can be too high."], "values": {"filled_shells": {"Ni 3d": {"electrons_per_atom": 8.9, "centre_eV": -2.81, "lower_mark_eV": -4.3, "upper_mark_eV": -1.5}, "Si 3p": {"electrons_per_atom": 3.0, "centre_eV": -4.05, "lower_mark_eV": -8.9, "upper_mark_eV": -1.0}}, "states_at_the_fermi_level_per_eV_per_atom": 0.27, "mean_states_per_eV_per_atom_in_ranges_from_the_fermi_level": {"−1.5 to 0 eV": 0.39, "−0.3 to 0 eV": 0.28, "0 to 0.3 eV": 0.26, "0 to 1.5 eV": 0.24}, "shares_at_the_fermi_level_percent": {"Si 3p": 52, "Ni 3d": 18, "Ca 3d": 9, "the rest": 21}, "states_at_the_fermi_level_per_eV_per_atom_of_its_element": {"Ca 3d": 0.12, "Ni 3d": 0.25, "Si 3p": 0.23}}, "structure": {"cell": {"a": 4.061, "c": 9.659}, "sites": [["Ca", "2a", 0, 0, 0], ["Ni", "2a", 0, 0, 0.3564], ["Si", "2a", 0, 0, 0.591], ["Si", "4b", 0, 0.5, 0.2476]], "relaxed_in": "r²SCAN", "starting_structure": "a calculated one from the Alexandria database"}, "ground_state": {"method": "r²SCAN", "program": "our DFT code", "energy_above_hull_meV_per_atom": 13, "magnetic_order": "none"}, "notes_on_the_results": {"notes": ["Within 1.5 eV of the Fermi level the density of states, per eV and atom and averaged over about 0.1 eV, is highest (0.56) at the lower end of that range. Within 1.5 eV of the Fermi level it is lowest (0.17) at +0.95 eV."]}, "run_times": {"this_property": ["Our DFT code, r²SCAN single point with density of states, 2 runs (5 atoms, 10×10×10 k-mesh, 18×18×18 k-mesh for the density of states): 38 to 47 s each on 4 vCPUs (AMD EPYC).", "Of these, the runs added for the analysis of the shells (methods run: r²SCAN) used 3.1 vCPU-minutes.", "Of these, the runs added for the analysis of the Fermi level (methods run: r²SCAN) used 2.5 vCPU-minutes.", "A calculation may also rest on runs that weren't added for it."]}}